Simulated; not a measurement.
{"formula": "BaZrSe3", "space_group": "Pnma", "property": "refractive index and optical absorption", "method": {"name": "r²SCAN+rVV10 by independent particles, moved to HSE06's gap, without excitons, local fields, phonons or spin–orbit coupling", "program": "dft", "known_error": "In our tests on 54 crystals with direct gaps over 1.2 eV, it missed the refractive index measured below the gap by 3% on average, while Abbe numbers were about a quarter too high, and absorption near the edge was often only half the measured."}, "caution": "Some of these results are doubtful; see the notes after them.", "values": {"refractive_index_at_long_wavelengths": 2.86, "electronic_permittivity": 8.18, "refractive_index_at_589_nm": 3.36, "refractive_index_at_589_nm_by_polarisation": {"along a": 3.16, "along b": 3.68, "along c": 3.23}, "birefringence_at_long_wavelengths": 0.224, "birefringence_at_589_nm": 0.513, "abbe_number": null, "onset_of_direct_absorption_at_1_per_μm_eV": 1.43, "onset_above_band_gap_eV": 0.47, "onset_of_direct_absorption_at_10_per_μm_eV": 2.38, "direct_absorption_at_589_nm_per_μm": 5.2, "efficiency_of_an_ideal_solar_cell_0.5_μm_thick_by_direct_absorption_percent": 21.4}, "structure": {"cell": {"a": 9.061, "b": 4.034, "c": 14.956}, "sites": [["Ba", "4c", 0.0675, 0.25, 0.1741], ["Zr", "4c", 0.3362, 0.25, 0.9401], ["Se", "4c", 0.2124, 0.25, 0.7854], ["Se", "4c", 0.3325, 0.25, 0.5053], ["Se", "4c", 0.4743, 0.25, 0.1062]], "relaxed_in": "r²SCAN+rVV10", "starting_structure": "a calculated one from the Alexandria database"}, "ground_state": {"method": "r²SCAN+rVV10", "program": "dft", "energy_above_hull_meV_per_atom": 0, "magnetic_order": "none"}, "notes_on_the_results": {"notes": ["Every transition is moved up by 0.36 eV, which makes the least direct gap 0.96 eV, as in HSE06. That is also its band gap.", "The transition across r²SCAN+rVV10's least direct gap, at Γ, is forbidden or nearly so: its Kane energy 2|p|²/m is under 0.01 eV. The first transition at that point whose mean Kane energy is 1 eV or more lies 1.06 eV higher.", "Direct absorption that is under 1 per μm, but can still matter in a thick piece, begins at the least direct gap of 0.96 eV.", "Some polarisation reaches 1 per μm at 1.19 eV, and at 1.89 eV all of them do, a spread of 0.70 eV. By axis, it is first reached at 1.71 eV along a, 1.19 eV along b and 1.89 eV along c.", "Up to 8 eV, the mean ε₂, smoothed by 0.1 eV, has peaks of 11 at 3.1 eV and 8.9 at 6.1 eV.", "Light of 589 nm lies above the direct gap, so the index there is the real part of a complex one, which we haven't tested and which can change fast with the wavelength. The mean index rises by 0.2801 from 656 to 486 nm, for an Abbe number of 8.4, which doesn't count, since the crystal absorbs at or near those wavelengths.", "Sunlight (AM1.5G) offers 50.3 mA/cm² above the band gap of 0.96 eV, of which a film 500 nm thick on a mirror, with no reflection at its front, absorbs 35.0. With only the radiative loss of a perfect absorber with that gap, a film's efficiency would be 21.4%.", "Spin–orbit coupling, which is left out, narrows the band gap by 0.06 eV, and may move the onsets by as much.", "The onsets share the error of HSE06's gap. In our tests on 27 semiconductors to which it gave under 1 eV, HSE06 missed the measured gap by 0.2 eV on average.", "The remaining notes are on the crystal's structure and ground state.", "At its size, the gap in r²SCAN+rVV10 is typically 20 to 40% too narrow, by our tests, and can be under half the real one."]}, "run_times": {"this_property": ["HSE06 single point with band energies (20 atoms, 32 k-points, bands at 2 k-points): 41 s on 32 vCPUs (AMD EPYC).", "r²SCAN+rVV10 single point with independent-particle optics (20 atoms, 72 k-points, 278 bands, k·p interpolation between the k-points): 75 s on 16 vCPUs (AMD EPYC).", "r²SCAN+rVV10 single point with independent-particle optics (20 atoms, 72 k-points, 1 k-point for the optics, 71 empty bands): 36 s on 16 vCPUs (AMD EPYC).", "Together these used 51 vCPU-minutes."]}}